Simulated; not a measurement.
{"formula": "SiSe2", "space_group": "P2_1/c", "property": "point defect", "of": {"defect": "P on Si's site", "site": ["Si", "4e", 0.3355, 0.1507, 0.7227]}, "method": {"name": "HSE06 supercell at one k-point, with the atoms held where r²SCAN+rVV10 left them after a search in PBEsol, and corrected for its size", "program": "VASP 6.6.1, with our DFT code for the band gap and the permittivities, and pydefect 0.10.1 for the correction"}, "notes": ["Charges from +1 to −1 were calculated, in a supercell of 96 atoms whose images lie 13.7 Å apart. There, at one mean-value k-point, away from Γ, VASP relaxed 13 defect structures with PBEsol, and then, with r²SCAN+rVV10, the best at each charge that the defect held. A relaxation stops, often at its first step in the second functional, once it is predicted to gain under 4 meV more in the first or 8 meV in the second, and that gain is counted. One that runs out of steps may have up to 50 meV left. The size correction (after Kumagai and Oba) uses a static permittivity of 4.4 to 8.0 by axis. Of three sites it is on the one that is lowest at a charge of +1, by 0.02 and 0.16 eV in PBEsol. Its other charges were started only there, and on another site its levels may differ. Of the four sites that Si has, only three were calculated.", "Only the nearest neighbours are listed, so longer bonds may be left out.", "The remaining notes are on the crystal's structure and ground state.", "A crystal with this formula and space group has been made, but this one began from another, predicted structure, and needn't have the same arrangement of atoms.", "The gap in r²SCAN+rVV10 is typically 20 to 30% too narrow, by our tests."], "caution": "Some of these results are doubtful; see the notes after them.", "structure": {"cell": {"a": 6.877, "b": 16.45, "c": 11.982, "beta": 90.69}, "sites": [["Si", "4e", 0.1616, 0.1543, 0.2789], ["Si", "4e", 0.1658, 0.5034, 0.2927], ["Si", "4e", 0.3355, 0.1507, 0.7227], ["Si", "4e", 0.336, 0.693, 0.2247], ["Se", "4e", 0.0888, 0.6707, 0.0996], ["Se", "4e", 0.1617, 0.0274, 0.2011], ["Se", "4e", 0.161, 0.2467, 0.1384], ["Se", "4e", 0.2236, 0.1119, 0.8938], ["Se", "4e", 0.281, 0.0347, 0.6219], ["Se", "4e", 0.3324, 0.6092, 0.3757], ["Se", "4e", 0.3379, 0.676, 0.7879], ["Se", "4e", 0.4177, 0.171, 0.3986]], "relaxed_in": "r²SCAN+rVV10", "starting_structure": "a guess, made by putting other elements into another crystal's structure, and relaxing or resizing it with learned potentials"}, "values": {"host_band_gap_eV": 3.09, "stable_charges": [1, 0, -1], "transition_levels": [{"charges": "+1/0", "above_valence_band_eV": 1.57, "below_conduction_band_eV": 1.52}, {"charges": "0/-1", "above_valence_band_eV": 1.94, "below_conduction_band_eV": 1.15}]}, "ground_state": {"method": "r²SCAN+rVV10", "program": "our DFT code", "energy_above_hull_meV_per_atom": 0, "magnetic_order": "none"}, "notes_on_the_results": {"notes": ["VASP then ran HSE06 on three of the defect's structures and on the perfect cell, with the atoms held. Those are the states that were stable in r²SCAN or might become so, and the hybrid hasn't tested any other charge. The valence-band top is the perfect cell's highest level, moved by r²SCAN's step from its k-point to the true top, and the gap of 3.1 eV is HSE06's by our DFT code.", "As the Fermi level rises through the gap, the defect's charge goes from +1 to 0, then −1. (+1/0) lies 1.57 eV above the valence-band top and 1.52 eV below the conduction-band bottom. (0/−1) lies 1.94 eV above the valence-band top and 1.15 eV below the conduction-band bottom.", "Counting from the valence-band top, the study from r²SCAN+rVV10's energies, in the same gap, has (+1/0) at 1.43 eV; (0/−1) at 1.82 eV.", "At a charge of +1, it has 4 Se at 2.25 Å, where Si had 4 Se at 2.29 Å. At a charge of 0, with one unpaired electron and 92% of the atoms' spin on three Se and one P, it has 4 Se at 2.28 to 2.43 Å, where Si had 4 Se at 2.29 Å, and lies 0.3 Å off the site. At a charge of −1, it has 4 Se at 2.31 to 2.70 Å, where Si had 4 Se at 2.29 Å, and lies 0.4 Å off the site, and one Se atom has moved 0.7 Å away from the defect's site.", "HSE06 often makes so wide a gap too narrow, by a few tenths of an eV or, in the widest, by over 2 eV, so levels may lie further from one edge or both than is given, and one just inside the true gap may be missed."], "on_the_method": {"known_error": "Twenty donors' levels were 0.13 eV from measured ones on average, but the eight deeper than 0.1 eV were 0.3 off and the worst 1.2."}}, "run_times": {"this_property": ["Our DFT code, r²SCAN single point, 2 runs (48 atoms): 16 s (8 k-points) and 29 s (36 k-points) on 16 vCPUs (AMD EPYC).", "Our DFT code, r²SCAN single point with band energies, 3 runs (48 atoms): from 18 s (20 k-points, bands at 4 k-points) to 36 s (8 k-points, bands at 28 k-points) on 16 vCPUs (AMD EPYC), summing to 75 s.", "Our DFT code, HSE06 single point with band energies (48 atoms, 4 k-points, bands at 1 k-point): 6.7 min on 32 vCPUs (Intel Xeon).", "Our DFT code, r²SCAN DFPT Γ-point phonons, permittivity and Born charges with their ground state (48 atoms, 12 k-points, 24-point k-mesh for the density and further k-points of its own for the field's response): 7.5 min on 16 vCPUs (AMD EPYC).", "pydefect, finite-size charge corrections, 14 runs: 2 to 4 s each on 4 vCPUs, summing to 48 s.", "Its runs, timed or not, include those on the perfect crystal, and the semilocal search for the defect's structures."]}}